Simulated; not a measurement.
{"material": "amorphous Hf₆₄Zr₃₆ oxide", "nominal_atomic_percent": {"Hf": 21.33, "O": 66.67, "Zr": 12.0}, "how_its_cells_were_made": "The learned potential PET-MAD-S 1.6 cooled 6 melts of about 100 atoms (starting temperature 4300 to 4500 K) at 95 to 290 K/ps, with its pressure corrected to DFT's, to 45% of their starting temperature, and then to 300 K in a few ps. VASP, in r²SCAN+rVV10 without spin, then relaxed each glass's atoms and volume at 0 K. Springs kept the hot anions from pairing. So fast a quench leaves more disorder than a real glass has, and the composition may really crystallise or unmix.", "cell": "Number 4 of 6. One cell's values scatter about the glass's.", "atoms_in_the_cell": {"Hf": 21, "O": 66, "Zr": 12}, "structure": {"method": "A learned potential's quench, last relaxed in r²SCAN+rVV10 by our DFT code.", "cubic_cell_side_angstrom": 10.659, "positions_angstrom": {"Hf": [[9.51, 0.51, 1.55], [9.46, 4.81, 5.7], [7.53, 6.97, 9.96], [4.45, 4.56, 5.67], [6.91, 0.19, 6.45], [6.78, 3.62, 8.2], [4.06, 6.49, 8.3], [8.68, 9.74, 9.01], [4.72, 7.66, 4.01], [3.95, 1.84, 10.28], [4.64, 9.81, 8.39], [7.77, 5.77, 2.72], [8.33, 8.57, 3.96], [2.78, 2.78, 3.05], [9.98, 1.76, 7.87], [10.26, 3.51, 2.84], [4.35, 7.91, 0.74], [0.11, 6.84, 8.33], [6.47, 10.28, 1.03], [2.27, 4.75, 0.17], [7.16, 6.98, 6.59]], "O": [[4.22, 5.91, 10.51], [1.02, 8.03, 2.98], [6.66, 7.28, 3.45], [10.43, 0.16, 9.14], [7.01, 8.8, 5.6], [6.19, 8.46, 0.07], [9.1, 7.34, 2.48], [4.89, 0.0, 10.42], [8.07, 9.95, 2.4], [2.99, 5.61, 6.84], [1.03, 2.53, 4.01], [0.61, 8.19, 9.68], [4.78, 10.57, 6.31], [0.08, 5.04, 7.25], [1.45, 4.0, 1.96], [7.4, 4.84, 9.86], [2.83, 7.09, 4.78], [5.19, 9.23, 2.42], [6.66, 0.74, 4.54], [3.83, 3.45, 1.18], [3.28, 4.53, 3.96], [5.97, 3.54, 4.89], [7.87, 5.01, 6.97], [2.14, 1.07, 10.51], [1.43, 6.36, 1.14], [4.11, 1.19, 8.37], [9.68, 2.6, 5.97], [6.62, 3.99, 2.21], [3.91, 6.79, 2.43], [9.63, 6.17, 10.03], [5.8, 2.9, 9.94], [8.68, 6.69, 5.16], [3.29, 3.19, 6.61], [0.75, 7.88, 6.79], [8.76, 8.46, 10.6], [9.53, 9.85, 4.78], [1.99, 5.98, 9.04], [2.7, 9.09, 0.88], [0.23, 9.74, 0.97], [2.48, 10.03, 7.89], [5.22, 4.74, 7.7], [9.33, 4.91, 1.64], [1.24, 2.1, 7.52], [5.47, 6.38, 5.52], [5.93, 1.27, 2.21], [8.88, 0.21, 7.17], [9.86, 2.45, 1.02], [6.17, 7.02, 8.42], [8.77, 2.91, 8.87], [0.66, 3.95, 9.79], [4.05, 8.16, 7.04], [8.08, 0.32, 10.62], [1.56, 0.03, 5.54], [8.7, 7.76, 8.07], [3.15, 3.58, 9.36], [6.7, 9.88, 8.28], [3.77, 8.27, 9.47], [6.73, 2.0, 7.14], [0.41, 0.39, 2.93], [0.25, 5.15, 4.15], [9.05, 1.77, 3.31], [3.74, 1.78, 4.64], [8.5, 4.16, 3.96], [3.22, 0.85, 2.4], [3.42, 9.38, 4.17], [6.7, 6.23, 1.06]], "Zr": [[1.62, 9.98, 9.8], [4.76, 0.3, 3.75], [9.44, 4.11, 10.4], [1.85, 6.12, 3.3], [1.92, 4.11, 7.83], [2.33, 8.72, 6.08], [3.04, 1.23, 6.6], [10.49, 0.91, 4.83], [10.51, 7.68, 0.98], [5.65, 4.47, 0.54], [7.06, 2.55, 3.62], [1.91, 9.81, 2.57]]}}, "density": {"method": "The volume that VASP's r²SCAN+rVV10 gave after the learned potential's quench.", "known_error": "It was 4% from the measured density (root mean square) in 45 oxide glasses and dense films.", "g_per_cm3": 8.09}, "thermal_conductivity": {"method": "Calculated by the harmonic theory of Allen and Feldman, in r²SCAN+rVV10 without spin, by our plane-wave PAW DFT code. That relaxed the cell's atoms again at its volume, to 0.003 eV/Å, and found its force constants by perturbation theory, at 500 eV and Γ. They were interpolated to 4×4×4 wavevectors, with the long-ranged forces of the Born charges. A mode's diffusivity sums its couplings to the others by the heat flux, and we gave that sum's delta function a Gaussian's standard deviation of 1.2 meV, which is four spacings of the lower half of the modes. The modes have Bose–Einstein statistics, and the structure is frozen at every temperature. Anharmonicity, the long free paths of sound waves, any electrons' heat and a film's interfaces are left out.", "known_error": "It usually reads low, and it failed its check on films. For about 55 bulk oxide glasses at room temperature, it gave a median 0.8 of the measured value, and 0.65 to 1.1 for eight in ten. About a quarter of those were measured as diffusivities, which we multiplied by our own heat capacities. For 19 oxide and nitride films the median was 0.8 too, but that range was 0.5 to 1.6, and it predicted the changes between one laboratory's films no better than assuming none. In–Zn and In–Ga–Zn oxides read 0.45 to 0.75, and no oxide of Hf or Zr could be checked. Other temperatures are nearly unchecked, and the cold values can be much lower still, as Si₃N₄'s was at 100 K.", "at_300_k_w_per_m_k": 0.914, "along_x_y_and_z_at_300_k_w_per_m_k": [0.859, 0.96, 0.922], "by_temperature_w_per_m_k": {"100 K": 0.444, "150 K": 0.621, "200 K": 0.753, "250 K": 0.847, "300 K": 0.914, "400 K": 0.997, "500 K": 1.04, "600 K": 1.07}}, "dielectric_response": {"method": "Perturbation theory in r²SCAN+rVV10 by our DFT code, on a shifted 2×2×2 mesh, with the ions' part from the harmonic modes at Γ. One soft mode can dominate that part in a cell.", "known_error": "These weren't themselves checked against measurements. In 356 oxide cells both constants were a median 2% above those of a method in VASP, whose static constant erred by about 25% against measured oxides. That one was 1.6 to 1.8 times too high for five of nine films with much La or Zr, and only 0.4 to 0.6 of the four highest measured constants, those of Nb₂O₅, SrTa₂O₆, LaLuO₃ and a bismuth borate.", "electronic_dielectric_constant": 4.59, "static_dielectric_constant": 22.2, "mean_born_charges_e": {"Hf": 5.17, "O": -2.58, "Zr": 5.16}}, "notes_on_the_results": {"remarks": ["2 of the 6 melts showed Bragg peaks at first, and ended amorphous only when cooled again, faster."]}, "run_times": ["r²SCAN+rVV10 relaxation, perturbation theory with a field and Allen–Feldman sums in our DFT code (99 atoms): 743 s on 16 vCPUs (AMD EPYC)."]}